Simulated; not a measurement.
{"formula": "ScRuSb", "space_group": "P-62m", "property": "orbital make-up of the electronic states", "method": {"name": "r²SCAN, with Löwdin's projections of the states", "program": "our DFT code", "known_error": "In our tests on 61 crystals, our DFT code and VASP agreed within 0.05 eV on a centre and 1 point on a share nine times in ten, but another choice of orbitals often changes a share by 10 to 60% of itself, and typically moves a centre by 0.1 eV, or by 0.3 for an early metal's d and 0.7 for a metal's p."}, "notes": ["Our DFT code projects the states on free atoms' orbitals, made orthogonal by Löwdin's method, and our own script averages over energy, so counts and shares are approximate.", "A shell's centre is the mean energy of the middle 80% of its filled states, over all its element's atoms, and its marks are the means around their 10% and 90% points. Its count includes its share of the bonds, so a formally empty shell has one too.", "Energies are from the Fermi level, and states are counted down to −12 eV, or −17 for Sc 3d, Sb 5s and Sb 5p. A shell may have gaps between its marks, so its centre is a mean and needn't be a level. Weight in a distant band can pull a mark far out, and the centre too.", "Densities of states are of both spins, and are converged to about 5%, except beside narrow peaks and in dips. Those at the Fermi level are averaged over about 0.1 eV, so beside a steep edge they take in its tail.", "The rest of the states lies in shells that aren't named, such as most elements' outer s, or in no orbital, as between the atoms. Most metals' empty p shells aren't projected on, so their neighbours' counts and shares take in part of that weight.", "The d shell of Sc is wide enough to take in part of the neighbours' states, so its weight in the filled states and at the Fermi level can be too high.", "These states are calculated without spin–orbit coupling, which would split Sb 5p."], "structure": {"cell": {"a": 6.975, "c": 4.018}, "sites": [["Sc", "3f", 0.416, 0, 0], ["Ru", "3g", 0.7569, 0, 0.5], ["Sb", "1a", 0, 0, 0], ["Sb", "2d", "1/3", "2/3", 0.5]], "relaxed_in": "r²SCAN", "starting_structure": "a calculated one from the Alexandria database"}, "values": {"filled_shells": {"Sc 3d": {"electrons_per_atom": 1.9, "centre_eV": -2.3, "lower_mark_eV": -6.3, "upper_mark_eV": -0.6}, "Ru 4d": {"electrons_per_atom": 7.6, "centre_eV": -2.16, "lower_mark_eV": -4.6, "upper_mark_eV": -0.8}, "Sb 5s": {"electrons_per_atom": 1.4, "centre_eV": -10.52, "lower_mark_eV": -11.2, "upper_mark_eV": -8.0}, "Sb 5p": {"electrons_per_atom": 3.6, "centre_eV": -3.98, "lower_mark_eV": -5.6, "upper_mark_eV": -1.5}}, "states_at_the_fermi_level_per_eV_per_atom": 0.36, "mean_states_per_eV_per_atom_in_ranges_from_the_fermi_level": {"−1.5 to 0 eV": 0.83, "−0.3 to 0 eV": 0.34, "0 to 0.3 eV": 0.44, "0 to 1.5 eV": 0.61}, "shares_at_the_fermi_level_percent": {"Ru 4d": 46, "Sc 3d": 35, "Sb 5p": 10, "Sb 5s": 1, "the rest": 7}, "states_at_the_fermi_level_per_eV_per_atom_of_its_element": {"Sc 3d": 0.38, "Ru 4d": 0.5, "Sb 5s": 0.01, "Sb 5p": 0.11}}, "ground_state": {"method": "r²SCAN", "program": "our DFT code", "energy_above_hull_meV_per_atom": 68, "magnetic_order": "none"}, "notes_on_the_results": {"notes": ["Within 1.5 eV of the Fermi level the density of states, per eV and atom and averaged over about 0.1 eV, is highest (1.43) at −1.25 eV. It stays above half of that from −2.48 to −0.68 eV, which reaches beyond those 1.5 eV. Within 1.5 eV of the Fermi level it is lowest (0.33) at −0.10 eV."]}, "run_times": {"this_property": ["Our DFT code, r²SCAN single point with density of states (9 atoms, 324 k-points, 1,936-point k-mesh for the density of states): 19 s on 16 vCPUs (AMD EPYC)."]}}